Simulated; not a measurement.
{"formula": "ScNb3Fe8", "space_group": "R3m", "property": "orbital make-up of the electronic states", "method": {"name": "r²SCAN, with Löwdin's projections of the states", "program": "our DFT code", "known_error": "In our tests on 61 crystals, our DFT code and VASP agreed within 0.05 eV on a centre and 1 point on a share nine times in ten, but another choice of orbitals often changes a share by 10 to 60% of itself, and typically moves a centre by 0.1 eV, or by 0.3 for an early metal's d and 0.7 for a metal's p."}, "notes": ["Our DFT code projects the states on free atoms' orbitals, made orthogonal by Löwdin's method, and our own script averages over energy, so counts and shares are approximate.", "A shell's centre is the mean energy of the middle 80% of its filled states, over all its element's atoms, and its marks are the means around their 10% and 90% points. Its count includes its share of the bonds, so a formally empty shell has one too.", "Energies are from the Fermi level, and states are counted down to −12 eV, or −17 for Sc 3d and Nb 4d. A shell may have gaps between its marks, so its centre is a mean and needn't be a level. Weight in a distant band can pull a mark far out, and the centre too.", "Densities of states are of both spins, and are converged to about 5%, except beside narrow peaks and in dips. Those at the Fermi level are averaged over about 0.1 eV, so beside a steep edge they take in its tail.", "The rest of the states lies in shells that aren't named, such as most elements' outer s, or in no orbital, as between the atoms. Most metals' empty p shells aren't projected on, so their neighbours' counts and shares take in part of that weight.", "The d shell of Sc is wide enough to take in part of the neighbours' states, so its weight in the filled states and at the Fermi level can be too high.", "The remaining notes are on the crystal's structure and ground state.", "r²SCAN puts the magnetic metals Cr, Fe and Co too low in energy beside many of their compounds, so one that has been made can seem unstable, most of all where that element is among its competing phases.", "r²SCAN can give a metal moments that are too large, or that the real one lacks, and can choose the wrong order."], "structure": {"cell": {"a": 4.896, "c": 24.045}, "sites": [["Sc", "3a", 0, 0, 0], ["Nb", "3a", 0, 0, 0.126], ["Nb", "3a", 0, 0, 0.4989], ["Nb", "3a", 0, 0, 0.6233], ["Fe", "3a", 0, 0, 0.3122], ["Fe", "3a", 0, 0, 0.8123], ["Fe", "9b", 0.1664, 0.8336, 0.3957], ["Fe", "9b", 0.1667, 0.8333, 0.8953]], "relaxed_in": "r²SCAN", "starting_structure": "a calculated one from the Alexandria database"}, "values": {"filled_shells": {"Sc 3d": {"electrons_per_atom": 1.9, "centre_eV": -2.13, "lower_mark_eV": -4.4, "upper_mark_eV": -0.7}, "Nb 4d": {"electrons_per_atom": 4.4, "centre_eV": -2.29, "lower_mark_eV": -4.5, "upper_mark_eV": -0.4}, "Fe 3d": {"electrons_per_atom": 6.7, "centre_eV": -2.6, "lower_mark_eV": -4.4, "upper_mark_eV": -1.0}}, "states_at_the_fermi_level_per_eV_per_atom": 0.79, "mean_states_per_eV_per_atom_in_ranges_from_the_fermi_level": {"−1.5 to 0 eV": 1.13, "−0.3 to 0 eV": 0.82, "0 to 0.3 eV": 0.76, "0 to 1.5 eV": 0.99}, "shares_at_the_fermi_level_percent": {"Fe 3d": 44, "Nb 4d": 42, "Sc 3d": 3, "the rest": 11}, "states_at_the_fermi_level_per_eV_per_atom_of_its_element": {"Sc 3d": 0.32, "Nb 4d": 1.32, "Fe 3d": 0.52}}, "ground_state": {"method": "r²SCAN", "program": "our DFT code", "energy_above_hull_meV_per_atom": 8, "magnetic_order": "ferrimagnetic"}, "notes_on_the_results": {"notes": ["Within 1.5 eV of the Fermi level the density of states, per eV and atom and averaged over about 0.1 eV, is highest (1.92) at −1.30 eV. Within 1.5 eV of the Fermi level it is lowest (0.34) at −0.55 eV."]}, "run_times": {"this_property": ["Our DFT code, r²SCAN single point with density of states (12 atoms, 9×9×9 k-mesh, 16×16×16 k-mesh for the density of states, spin-polarised): 5.4 min on 16 vCPUs (Intel Xeon)."]}}